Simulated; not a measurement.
{"formula": "Ti2Cr4Al3C3", "space_group": "C2/c", "property": "electric field gradients and quadrupole couplings", "method": {"name": "r²SCAN", "program": "dft", "known_error": "In our tests on 74 crystals, none a known magnet or with a U, 83 quadrupole couplings lay typically 10% from the measured ones, but small ones can be far off, and in four salts with nearly degenerate d orbitals Fe's Mössbauer splittings were mostly 1.6 to 3 times too large."}, "notes": ["The gradients are for atoms at rest. Vzz is the tensor's principal value of largest size. A coupling is the size of eQVzz/h, for the isotope's tabulated quadrupole moment Q (Stone, IAEA, INDC(NDS)-0833, 2021). A site's number counts its element's sites in the structure's order.", "The gradients are those of the magnetic state, whose order, uneven filling of the orbitals or slight distortion can give a site a gradient or an asymmetry that the structure's symmetry forbids. Where it makes a site's atoms differ, the largest is given. An NQR line leaves out the hyperfine field of that order, which would split it.", "The remaining notes are on the crystal's structure and ground state.", "r²SCAN puts the magnetic metals Cr, Fe and Co too low in energy beside many of their compounds, so one that has been made can seem unstable, most of all where that element is among its competing phases.", "r²SCAN can give a metal moments that are too large, or that the real one lacks, and can choose the wrong order."], "caution": "Some of these results are doubtful; see the notes after them.", "values": {"sites": {"Ti": {"Vzz_1e21_V_per_m2": 0.73, "asymmetry": 0.76, "isotope": "49Ti", "quadrupole_coupling_size_MHz": 4.37, "highest_NQR_line_MHz": 0.879}, "Cr1": {"Vzz_1e21_V_per_m2": -0.98, "asymmetry": 0.68, "isotope": "53Cr", "quadrupole_coupling_size_MHz": 3.54, "highest_NQR_line_MHz": 1.9}, "Cr2": {"Vzz_1e21_V_per_m2": -1.09, "asymmetry": 0.71, "isotope": "53Cr", "quadrupole_coupling_size_MHz": 3.96, "highest_NQR_line_MHz": 2.14}, "Al1": {"Vzz_1e21_V_per_m2": -3.46, "asymmetry": 0.58, "Vzz_axis": "at 35° to its shortest bond (to Cr)", "isotope": "27Al", "quadrupole_coupling_size_MHz": 12.3, "highest_NQR_line_MHz": 3.48}, "Al2": {"Vzz_1e21_V_per_m2": -3.45, "asymmetry": 0.58, "Vzz_axis": "at 35° to its shortest bond (to Cr)", "isotope": "27Al", "quadrupole_coupling_size_MHz": 12.2, "highest_NQR_line_MHz": 3.47}, "C1": {"Vzz_1e21_V_per_m2": 0.32, "asymmetry": 0.54}, "C2": {"Vzz_1e21_V_per_m2": 0.33, "asymmetry": 0.03}}}, "structure": {"cell": {"a": 8.795, "b": 5.08, "c": 13.211, "beta": 102.93}, "sites": [["Ti", "8f", 0.05, 0.0823, 0.9037], ["Cr", "8f", 0.1098, 0.414, 0.08], ["Cr", "8f", 0.2245, 0.4173, 0.42], ["Al", "4e", 0, 0.523, 0.25], ["Al", "8f", 0.1967, 0.1126, 0.2502], ["C", "4c", 0.25, 0.25, 0], ["C", "8f", 0.0843, 0.2526, 0.5]], "relaxed_in": "r²SCAN", "starting_structure": "a calculated one from the Open Quantum Materials Database"}, "ground_state": {"method": "r²SCAN", "program": "dft", "energy_above_hull_meV_per_atom": 68, "magnetic_order": "antiferromagnetic"}, "notes_on_the_results": {"notes": ["By Löwdin's projections, Al1's p orbital along the axis of Vzz holds 0.98 electrons, and the two across it 0.70 each on average; Al2's p orbital along the axis of Vzz holds 0.98 electrons, and the two across it 0.71 each on average. These counts move charge from anions to cations, so they compare only between sites with like neighbours, and to about 0.03 electron. In our tests such counts followed large changes of a gradient, but not always those of about 10%.", "At Ti, Cr1, Cr2, C1 and C2, a coarser mesh of k-points may change the gradient by up to a quarter, or by 0.04 × 10²¹ V/m² where it is small."]}, "run_times": {"this_property": ["r²SCAN single point with electric field gradients, 2 runs (24 atoms, spin-polarised): 2.2 min (300 k-points) and 3.6 min (676 k-points) on 16 vCPUs (AMD EPYC).", "r²SCAN single point (24 atoms, 300 k-points, spin-polarised): 2.6 min on 16 vCPUs (AMD EPYC).", "Together these used 2.2 vCPU-hours."]}}